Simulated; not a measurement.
{"step": "Ru(PhEt)* + O* → Ru* + cyclo[C(CH2CH3)CH(O)CHCHCHCH]*", "abbreviations": {"PhEt": "ethylbenzene, C8H10"}, "face": "Ru(10-11)", "about": "Part of a network of reactions for the thermal atomic layer deposition of Ru on itself. The slab was cut from the crystal at rev-vdW-DF2's lattice (a = 2.711, c = 4.276 Å), and is 6.5 Å thick, with its lowest 50% of atoms held. In rev-vdW-DF2 its surface energy is 10% above that of the lowest face that was tried, (0001). In rev-vdW-DF2's tests of this slab with Cl, CO and an adatom, a finer k-mesh than the energies' moved an energy of adsorption by up to 0.02 eV (1.0%), a wider cell (where the site was the same) by 0.008 eV (0.4%), and more held layers by 0.09 eV (4.8%), where the percentages are of those energies' mean size.", "method": "Plane-wave PAW DFT in our DFT code. rev-vdW-DF2 made the structures and vibrations, from starts that learned potentials proposed, and r²SCAN+rVV10, optB88-vdW and RPBE are single points on those structures. optB88-vdW is close kin to rev-vdW-DF2, so their agreement shows little, and RPBE has no dispersion, so it binds large fragments too weakly. A star marks what is adsorbed. Each fragment is alone in its cell on a clean face, where a film that grows is crowded and rough. Energies are electronic, with no zero-point energy unless they say so. The slab is Ru96, with its lowest 48 atoms held, in a cell of 1.59 nm² by 25 Å, with a dipole correction. Its k-mesh is 2×2 shifted for structures and 2×2 shifted for energies, which are extrapolated from a Gaussian smearing of 0.2 eV. Each energy had a search for lower electronic states. rev-vdW-DF2's also tested for a magnet, and the other methods have spin only where it found one. Wavenumbers are with the slab held still, so by the reduced mass the stretch of a bond to one of its atoms is too low, by up to about half where that atom is much the lighter. Reactants and products are each at their lowest found, and apart, from runs that aren't among those timed here. Atoms count as bonded within 1.22 times the sum of their covalent radii plus 0.1 Å, and hollows of different stacking aren't told apart.", "search": "The learned potential PET-MAD began 32 scans, and refined the lowest, which it also tried at 24 other places. Another learned potential climbed from 32 copies of the lowest tops. DFT tried 2 of the lowest paths, and a lower one may exist. Moves between sites and conformers are taken to be faster than the step. One calculator jumped between all these structures, which is the likely cause of any warning on its trajectory's energy.", "known_errors": ["Against 15 barriers of small molecules on Ru, Rh, Ir and NiAl, derived from measurements (three are those of functionals that match molecular beams, one of them RPBE), the mean absolute error was 0.41 eV (46% of the mean size) in rev-vdW-DF2, 0.50 (55%) in r²SCAN+rVV10, 0.35 (39%) in optB88-vdW and 0.16 (18%) in RPBE. On average rev-vdW-DF2 put the 7 from the gas 0.56 eV (77%) too low, the 5 splittings on the surface 0.29 eV (31%) too low and the 3 recombinations 0.28 eV (22%) too high. In rev-vdW-DF2, 29 differences between them of over 0.2 eV (0.87 on average) were 58% off, and 86% had the right sign. So rev-vdW-DF2 missed our pass mark (0.2 eV and 25%, with differences under 50% off and 85% right in sign). RPBE met it. Trends between faces are barely tested. No measured case had a halogen, a precursor or a large ligand, or was on Mo or a silicide.", "In all 26 whole reactions that were checked against tabulated enthalpies (of metal halides, carbonyls and RuO₄), all four methods put the way from the gaseous precursor to the film too far uphill, by a mean 1.6 to 1.9 eV a molecule (47% to 57% of the mean size). Their spread doesn't show this error, and how it's shared among the steps is unknown.", "A random 162 steps were searched again on PET-MAD alone, about three times as hard and from another seed. In rev-vdW-DF2 its top was over 0.1 eV lower (about 14% of a typical barrier) in 24, and that much higher in 11. Only 10 of the lower ones were converged saddles that lead to the products, and those were at most 0.5 eV lower.", "As a test of the program alone, VASP made r²SCAN+rVV10 single points on the same structures for 1099 steps of smaller fragments without spin. Its barriers differed from our DFT code's by a mean 0.004 eV (0.6% of their mean size), and by at most 0.03."], "outcome": "The top is a saddle that was converged on DFT's forces, with a negative curvature along its mode. DFT relaxations from its two sides gave the structures before and after it. Those could stop at 0.05 eV/Å, so either may be a shelf and no true minimum. It's the highest point of a path of several stages, not all of which DFT followed.", "reaction_energy_eV": {"rev-vdW-DF2": 0.85, "r²SCAN+rVV10": 0.85, "optB88-vdW": 0.99, "RPBE": 1.56, "range": "0.71 eV, 67% of their mean size (0.14 eV without RPBE)", "signs": "agree"}, "in_rev-vdW-DF2": {"apart": {"Ru(PhEt)*": "Ru to 4 Ru", "O*": "O to 3 Ru", "Ru*": "Ru to 4 Ru", "cyclo[C(CH2CH3)CH(O)CHCHCHCH]*": "C to 1 Ru (×5); O to 2 Ru"}, "along_the_path": {"before": {"eV_against_the_top_on_the_structures_mesh": -0.52, "parting_Ru1–C18_Å": 2.15, "forming_C10–O20_Å": 1.47, "bonded": "Ru to 4 Ru; C to 1 Ru (×3); O to 2 Ru"}, "top": {"eV_against_the_top_on_the_structures_mesh": 0.0, "parting_Ru1–C18_Å": 2.4, "forming_C10–O20_Å": 1.49, "bonded": "Ru to 4 Ru; C to 1 Ru (×3); O to 3 Ru"}, "after": {"eV_against_the_top_on_the_structures_mesh": -0.25, "parting_Ru1–C18_Å": 3.53, "forming_C10–O20_Å": 1.5, "bonded": "Ru to 4 Ru; C to 2 Ru (×2); H to 1 Ru (×2); C to 1 Ru; O to 3 Ru"}}, "at_the_top": {"bonds_to_the_slab_Å": {"Ru1–Ru(s)": [2.34, 2.4, 2.67, 2.72], "C12–Ru(s)": [2.27], "C14–Ru(s)": [2.16], "C16–Ru(s)": [2.3], "O20–Ru(s)": [2.09, 2.17, 2.31]}, "own_bonds_Å": {"C2–C6": 1.54, "C6–C9": 1.51, "C9–C10": 1.52, "C10–C12": 1.51, "C12–C14": 1.46, "C14–C16": 1.44, "Ru1–C18": 2.4, "C9–C18": 1.39, "C16–C18": 1.47, "C10–O20": 1.49}, "bader_charge_e": -0.8, "bader_charges_e": {"Ru1": 0.06, "C2": 0.03, "C6": 0.05, "C9": -0.06, "C10": 0.41, "C12": -0.14, "C14": -0.12, "C16": -0.1, "C18": -0.1, "O20": -0.96}, "work_function_eV": {"clean": 5.2, "with_it": 4.22}, "d_band_centre_of_the_bonded_atoms_when_clean_eV": -1.37, "largest_move_of_a_slab_atom_Å": 0.13, "wavenumbers_cm-1": "29i 53 67 80 96 123 137 166 206 210 252 287 305 331 390 422 440 485 511 541 596 705 734 754 771 782 817 870 909 920 945 982 1021 1042 1086 1109 1137 1209 1223 1243 1272 1284 1309 1350 1357 1376 1404 1444 1447 1478 2797 2830 2863 2912 2945 2953 2973 3017 3021 3080"}}, "notes": ["Whatever has over nine atoms other than H is in a wider cell than the rest. Each energy is taken against its own cell's clean slab."], "run_times": ["a search for a fragment's poses with the learned potential PET-MAD (115 atoms): 690 s on 16 vCPUs (AMD EPYC).", "a search for a step's saddles with the learned potential PET-MAD (116 atoms): 3,442 s on 16 vCPUs (Intel Xeon).", "rev-vdW-DF2 search for a saddle and its ends in our DFT code, with the learned potential PET-MAD choosing the steps (116 atoms): 36,228 s on 16 vCPUs (Intel Xeon).", "rev-vdW-DF2 relaxation of a slab in our DFT code (96 atoms): 107 s on 16 vCPUs (Intel Xeon).", "rev-vdW-DF2 single point on a slab in our DFT code, with a search for lower electronic states, 3 runs (96 to 116 atoms): 45 to 802 s each on 16 vCPUs (AMD EPYC, Intel Xeon).", "r²SCAN+rVV10 single point on a slab in our DFT code, with a search for lower electronic states, 2 runs (96 to 116 atoms): 367 to 422 s each on 16 vCPUs (Intel Xeon).", "optB88-vdW single point on a slab in our DFT code, with a search for lower electronic states, 2 runs (96 to 116 atoms): 58 to 108 s each on 16 vCPUs (AMD EPYC).", "RPBE single point on a slab in our DFT code, with a search for lower electronic states, 2 runs (96 to 116 atoms): 39 to 78 s each on 16 vCPUs (AMD EPYC).", "searches for saddles and their ends with a learned potential, and not DFT (116 atoms): 46 s on one shared H100.", "rev-vdW-DF2 force constants of an adsorbate by finite differences in our DFT code, 4 runs (116 atoms): 1,078 to 2,224 s each on 16 vCPUs (AMD EPYC, Intel Xeon)."]}